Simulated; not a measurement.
{"formula": "TaON", "space_group": "C2/m", "property": "core-level shift in X-ray photoemission", "of": {"line": "Ta 4f", "reference": "tantalum, in space group 229"}, "method": {"name": "r²SCAN without spin–orbit coupling, with a core electron taken out of one atom in a supercell of 72 atoms, and the valence electrons relaxed (ΔSCF). Our own script subtracts the reference crystal's result", "program": "VASP 6.6.1, with our DFT code and pydefect 0.10.1 for a charged supercell's images", "known_error": "In our tests on 16 lines of oxides with a gap, 11 shifts were 0.4 to 1.5 eV above the measured ones, by 1.1 on average, and the others, which were Ti's and those of the narrow-gap Bi₂O₂Se, were up to 0.8 below them."}, "notes": ["The hole leaves the supercell charged. The screening part includes a correction of +0.31 eV for its periodic images, with the electrons' permittivity of 6.2 to 7.4 that our DFT code gives in r²SCAN.", "Counted from the valence band's top, as the known error's measurements of such crystals are too, a shift tells as much of that top as of the atom's charge. Counted from the Fermi level, as most spectra are, the line would lie higher by up to that top's real distance from the conduction band. The top is r²SCAN's, whose error differs between kinds of state, so a small shift between two crystals with unlike tops may be the functional's.", "The sites of Ta are numbered as the structure lists them, and a value without a site is the mean over its atoms.", "A positive shift is a higher binding energy than the reference's. The initial-state part is from the level's depth in the ground state, and the screening part is positive where the hole is screened less well than in the reference. Satellites, vibrations and surfaces are left out.", "The level's depth is from the crystal's own cell, and the screening part from two runs of the supercell with the same settings, with the hole and without. There the hole's atom is a species of its own, and the others may have softer PAW files.", "The reference was calculated at its measured structure.", "The remaining notes are on the crystal's structure and ground state.", "A real form can lie above another if it is made at high pressure or temperature. DFT can also misrank two forms, as r²SCAN puts rutile above anatase, and hcp Co above bcc.", "The gap in r²SCAN is typically 20 to 30% too narrow, by our tests."], "structure": {"cell": {"a": 13.063, "b": 3.857, "c": 6.722, "beta": 107.68}, "sites": [["Ta", "4i", 0.1023, 0, 0.2078], ["Ta", "4i", 0.1885, 0, 0.8049], ["O", "4i", 0.1403, 0, 0.5065], ["O", "4i", 0.3649, 0, 0.7892], ["N", "4i", 0.0543, 0, 0.863], ["N", "4i", 0.2586, 0, 0.1476]], "relaxed_in": "r²SCAN", "starting_structure": "a measured one from the Crystallography Open Database"}, "values": {"binding_energy_from_the_valence_band_top_eV": 23.56, "binding_energy_shift_eV": 1.96, "initial_state_part_eV": 0.57, "screening_part_eV": 1.39, "binding_energy_from_the_valence_band_top_by_site_eV": {"Ta1": 23.79, "Ta2": 23.33}, "binding_energy_shift_by_site_eV": {"Ta1": 2.19, "Ta2": 1.73}, "initial_state_part_by_site_eV": {"Ta1": 0.76, "Ta2": 0.38}, "screening_part_by_site_eV": {"Ta1": 1.43, "Ta2": 1.35}, "counted_from": "the valence band's top", "reference_counted_from": "the Fermi level"}, "ground_state": {"method": "r²SCAN", "program": "our DFT code", "energy_above_hull_meV_per_atom": 42, "magnetic_order": "none"}, "notes_on_the_results": {"notes": ["The remaining notes are on the crystal's structure and ground state.", "The crystal lies 42 meV per atom above another structure of this formula, a measured one (COD 1525454) in space group P2_1/c."]}, "run_times": {"this_property": ["Our DFT code, r²SCAN DFPT permittivity and Born charges with their ground state (12 atoms, 135 k-points, 135-point k-mesh for the density and further k-points of its own for the field's response): 13 s on 16 vCPUs (AMD EPYC).", "pydefect, image-charge correction: 2 s on 4 vCPUs (AMD EPYC).", "Its runs, timed or not, include those on its reference."]}}